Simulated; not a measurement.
{"formula": "CsLaCu2P2", "space_group": "P-3m1", "property": "band gap", "method": {"name": "HSE06, without phonons or spin–orbit coupling", "program": "dft", "known_error": "In our tests HSE06 closed several narrow gaps, of up to 0.3 eV, and an optical one of 0.75 eV. A zero can also be false where the real crystal has a lower symmetry."}, "values": {"band_gap_eV": 0.0}, "structure": {"cell": {"a": 4.1, "c": 9.658}, "sites": [["Cs", "1a", 0, 0, 0], ["La", "1b", 0, 0, 0.5], ["Cu", "2d", "1/3", "2/3", 0.2882], ["P", "2d", "1/3", "2/3", 0.7003]], "relaxed_in": "r²SCAN", "starting_structure": "a calculated one from the Alexandria database"}, "ground_state": {"method": "r²SCAN", "program": "dft", "energy_above_hull_meV_per_atom": 0, "band_gap_eV": 0.0, "magnetic_order": "none"}, "notes_on_the_results": {"notes": ["The valence and conduction bands overlap, by at least 0.20 eV."]}, "run_times": {"this_property": ["HSE06 single point with band energies (6 atoms, 144 k-points, bands at 2 k-points): 38 s on 16 vCPUs (Intel Xeon)."]}}